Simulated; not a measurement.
{"formula": "Y6Pt5Au", "space_group": "Cmmm", "property": "Bader charges", "method": {"name": "r²SCAN, with Bader's analysis of the density", "program": "our DFT code", "known_error": "In our tests on over 100 crystals, our DFT code's and VASP's mean charges of an element differed by 0.01 e in the median, and by about 0.3 e at most, in perchlorates, where our DFT code's match a calculation with all the electrons."}, "notes": ["A Bader charge is not an oxidation state: in a salt it's usually smaller, and in an alloy it also counts how the atoms share the space.", "Our own script averages the atoms' charges, and gives any maximum of the density on a bond between two like atoms of a non-metal or metalloid to those atoms.", "Electrons between the atoms, as in an electride, count as an atom's unless the density has a maximum there.", "The values leave out spin–orbit coupling."], "structure": {"cell": {"a": 4.944, "b": 14.831, "c": 7.004}, "sites": [["Y", "4k", 0, 0, 0.2447], ["Y", "8n", 0, 0.3311, 0.2475], ["Pt", "2b", 0.5, 0, 0], ["Pt", "4i", 0, 0.1662, 0], ["Pt", "4j", 0, 0.165, 0.5], ["Au", "2c", 0.5, 0, 0.5]], "relaxed_in": "r²SCAN", "starting_structure": "a calculated one from the Alexandria database"}, "values": {"mean_charges_e": {"Y": 1.75, "Pt": -1.81, "Au": -1.48}, "mean_basin_volumes_Å3": {"Y": 14.5, "Pt": 28.4, "Au": 27.6}}, "ground_state": {"method": "r²SCAN", "program": "our DFT code", "energy_above_hull_meV_per_atom": 74, "magnetic_order": "none"}, "run_times": {"this_property": ["Our DFT code, r²SCAN single point with Bader charges (12 atoms, 360 k-points): 18 s on 16 vCPUs (Intel Xeon)."]}}